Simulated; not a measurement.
{"what": "The least recoil energy that knocks Ga off a surface, as in sputtering and in the ion step of plasma atomic layer etching", "surface": "bare GaN(10-10)", "kick": "It's given to the Ga atom, 50° from the outward normal, towards one azimuth that was drawn at random from those with no atom straight ahead.", "series": "Other records change the material, its ending, the modifier, its coverage, the kicked atoms or the angle.", "method": "Born–Oppenheimer molecular dynamics in plane-wave PAW DFT, with r²SCAN in VASP, a cutoff of 400 eV and no dipole correction. It has Γ alone, Gaussian smearing of 0.08 eV, whose free energy it follows, and the PAW files Ga_d and N.", "search": "The kicked atoms are given one common velocity, and the rest start still, at 0 K. Velocity Verlet moves them on VASP's forces, with no thermostat and a time step that keeps each move under about 0.1 Å. As bonds stretch, the electrons are solved again from spin-polarised starts, and a lower state is taken. A trial near the threshold then goes back to about where that state became the lower. The energy that it still gains is added to the outward motion of the kicked atoms and their ligands. A trial ends once the leading atom has turned back, or has come clear, with whatever it carries, by 2.5 Å more than the covalent radii's sum and at least 4 Å, or by 0.8 Å less once it's over the whole slab and pulled by under 0.2 eV/Å. One that does neither in 1.6 ps or 700 steps, or that nears the slab's next image, counts as not leaving. One that is clear counts as leaving if it has energy to spare. That is its kinetic energy along the normal, less the binding that remains and the numerical drift of the total energy, of which a hot molecule, or one with atoms that weren't kicked, is charged only its rise's share. The binding comes from the slab and the fragment calculated apart, each neutral and as it stands. Kicks are tried until one that takes it off and one that doesn't lie within 6%. That assumes that a stronger kick never does less, which can fail where the atom runs into others or can take them with it. Where that seemed likely, a weaker kick was tried too.", "limits": "This is one site and one direction, and counts only the first flight. What leaves is taken to be neutral, and the electrons stay in their lowest state that was found. Their total spin is free to change, which a real flight may be too quick for, and would then cost more. There are no vibrations, which would spread the threshold, and no spin–orbit coupling, which would lower it for a heavy open-shell atom. It isn't the ion energy at which sputtering begins, since an ion passes on only part of its energy, and that has to be turned outwards.", "check_against_measurements": "Three thresholds in r²SCAN were checked against electron-beam damage. A threshold's largest part is the energy to free an atom, which was checked by 24 elements' cohesive energies, without zero-point or spin–orbit terms. In r²SCAN those are a mean of 0.36 eV (6%) off, and the differences between elements 0.51 eV (25%), of which 94% have the right sign. The three thresholds meet the marks that were set beforehand, and those differences miss theirs, of 20%. Neither check has a surface of this sort, so it's unchecked.", "slab": "Ga₄₈N₄₈, over 99 Å². The slab was cut from the bulk crystal, with 4 bilayers and a bare, relaxed back. The lowest 2 are held. Its lattice is r²SCAN+rVV10's, from our DFT code. Its free atoms were relaxed in r²SCAN in VASP, to a largest force of 0.04 eV/Å.", "threshold_in_r²SCAN": {"eV": 14.2, "between_eV": [13.89, 14.65], "found": "where the spare energy vanishes, by interpolation", "the_Ga_leaves_just_above_it_as": "Ga", "ratio_to_the_frozen_removal_energy": 1.59, "note": "After a kick of 13.89 eV, Ga comes clear, but too slowly along the normal to get away. It then still has 3.4 eV of sideways motion, and wasn't followed further, so it might bounce off, and a kick under this threshold remove it in the end."}, "the_kicked_atoms": {"about": "In r²SCAN, before the kick. Bonds are judged by distance, up to 1.25 times the covalent radii's sum, but none is counted between a compound's cations, and only one for an H on a non-metal. Bader's charges scatter by about 0.1 e between like atoms.", "kicked_mass_Da": 69.7, "depth_of_the_Ga_under_the_highest_atom_Å": 0.26, "bonds_to_the_rest_Å": {"Ga–N": [1.81, 1.9, 1.9]}, "in_the_way": "Going straight, a kicked Ga would pass 1.69 Å from N 78. They're 1.90 Å apart at rest, and their covalent radii sum to 1.93. So it probably has to squeeze past, and the threshold may not be a measure of its bonds alone.", "Bader_charges_e": {"the_kicked_Ga": 1.49, "mean_of_the_atoms_that_hold_it": {"N": -1.55}}, "the_slab's_gap_on_these_k_points_eV": 1.92}, "frozen_removal_energy": {"about": "The energy to take the kicked atoms far away with every atom frozen, theirs and the slab's, as single points on the r²SCAN structure. The slab and the free atoms are each neutral, and each the lowest that a few starting spins led to. The other methods start from r²SCAN's electronic states, and only rVV10 has long-range dispersion. Nothing relaxes, so it's more than a desorption energy.", "eV": {"r²SCAN": 8.93, "r²SCAN+rVV10": 9.19, "PBEsol": 9.34, "RPBE": 7.7, "HSE06": 9.19}, "the_methods": "agree that it costs energy", "spread_eV": 1.64, "spread_%_of_r²SCAN's": 18.3, "moments_in_r²SCAN_μB": {"free Ga": 1, "the slab that is left": 3.0}}, "trials_in_r²SCAN": [{"kick_eV": 13.89, "outcome": "Ga comes clear, but would fall back", "after_fs": 197, "steps_calculated": 94, "highest_rise_Å": 4.89, "kinetic_energy_along_the_normal_eV": 0.59, "binding_that_remains_eV": 0.8, "spare_eV": -0.17, "gained_by_changes_of_spin_state_eV": 0.06, "drift_of_the_total_energy_%_of_the_kick": -0.3}, {"kick_eV": 14.65, "outcome": "Ga leaves", "after_fs": 180, "steps_calculated": 91, "highest_rise_Å": 4.96, "kinetic_energy_along_the_normal_eV": 0.98, "binding_that_remains_eV": 0.79, "spare_eV": 0.22, "gained_by_changes_of_spin_state_eV": 0.06, "drift_of_the_total_energy_%_of_the_kick": -0.3}, {"kick_eV": 15.57, "outcome": "Ga leaves", "after_fs": 159, "steps_calculated": 88, "highest_rise_Å": 4.9, "kinetic_energy_along_the_normal_eV": 1.51, "binding_that_remains_eV": 0.84, "spare_eV": 0.65, "gained_by_changes_of_spin_state_eV": 0.04, "drift_of_the_total_energy_%_of_the_kick": 0.1}, {"kick_eV": 19.92, "outcome": "Ga leaves", "after_fs": 122, "steps_calculated": 91, "highest_rise_Å": 4.9, "kinetic_energy_along_the_normal_eV": 3.73, "binding_that_remains_eV": 0.82, "spare_eV": 2.88, "gained_by_changes_of_spin_state_eV": 0.02, "drift_of_the_total_energy_%_of_the_kick": 0.2}], "the_slowest_flight_that_left": {"about": "In r²SCAN, after the kick of 14.65 eV. The rise, the kinetic energy and the pull are along the normal, for the centre of mass of the kicked atoms with any ligands that hung on them, less any that have broken away. Their moment is that within the PAW spheres, which hold only part of it.", "columns": ["fs", "rise_Å", "kinetic_energy_eV", "the_cell's_potential_energy_eV", "pull_back_eV_per_Å", "moment_μB"], "rows": [[13.11, 0.53, 5.73, 2.75, 1.17, 0.0], [26.44, 1.06, 5.19, 4.75, 2.03, 0.23], [39.19, 1.53, 4.77, 5.61, 0.74, 0.0], [54.46, 2.07, 4.21, 6.24, 1.29, 0.0], [68.37, 2.52, 3.56, 6.87, 1.53, 0.0], [84.89, 3.01, 2.8, 7.17, 1.54, 0.0], [104.32, 3.51, 2.08, 7.91, 1.33, 0.0], [126.97, 4.01, 1.48, 7.96, 1.03, 0.01], [153.12, 4.5, 1.12, 8.65, 0.43, 0.1]], "hardest_pull_eV_per_Å": 2.04, "at_a_rise_of_Å": 0.99, "as_Ga_comes_clear": {"angle_from_the_normal_deg": 63, "kinetic_energy_of_its_sideways_motion_eV": 3.81, "kinetic_energy_of_the_slab_eV": 0.98, "largest_move_of_an_atom_of_the_slab_Å": 1.06}}, "least_energy_of_a_particle_that_could_give_the_kick": {"about": "By the kinematics of one elastic head-on collision, from the r²SCAN threshold. They hold only for one direct hit from behind the atom, as by an electron that has crossed a thin foil, and aren't thresholds for a plasma's ions.", "an_ion_eV": {"He": 69.2, "Ne": 20.4, "Ar": 15.4, "Kr": 14.3, "Xe": 15.7}, "an_electron_keV": 339.0}, "tests_of_the_method": {"The frozen removal energy in r²SCAN on a shifted 2×2 mesh": {"eV": 9.03, "difference_eV": 0.1, "difference_%": 1.1}}, "structure": {"about": "In Å, with atoms counted from 0.", "cell": [[10.845, 0.0, 0.0], [-4.937, 9.095, 0.0], [0.0, 0.0, 23.1]], "symbols": ["Ga", "Ga", "Ga", "Ga", "Ga", "Ga", "N", "N", "N", "N", "N", "N", "Ga", "Ga", "Ga", "Ga", "Ga", "Ga", "N", "N", "N", "N", "N", "N", "Ga", "Ga", "Ga", "Ga", "Ga", "Ga", "N", "N", "N", "N", "N", "N", "Ga", "Ga", "Ga", "Ga", "Ga", "Ga", "N", "N", "N", "N", "N", "N", "Ga", "Ga", "Ga", "Ga", "Ga", "Ga", "N", "N", "N", "N", "N", "N", "Ga", "Ga", "Ga", "Ga", "Ga", "Ga", "N", "N", "N", "N", "N", "N", "Ga", "Ga", "Ga", "Ga", "Ga", "Ga", "N", "N", "N", "N", "N", "N", "Ga", "Ga", "Ga", "Ga", "Ga", "Ga", "N", "N", "N", "N", "N", "N"], "positions": [[4.111, 2.416, 2.248], [1.642, 6.964, 2.248], [6.903, 3.932, 2.249], [4.434, 8.479, 2.248], [-1.15, 5.448, 2.248], [1.319, 0.9, 2.248], [3.256, 3.991, 2.0], [0.787, 8.538, 2.0], [6.048, 5.507, 2.0], [8.517, 0.959, 2.0], [-2.005, 7.022, 2.0], [0.464, 2.475, 2.0], [4.356, 5.293, 2.797], [6.825, 0.746, 2.797], [-3.697, 6.809, 2.797], [-1.228, 2.262, 2.797], [-0.904, 8.325, 2.797], [1.564, 3.777, 2.797], [3.429, 7.002, 2.882], [5.898, 2.455, 2.882], [-4.624, 8.518, 2.882], [-2.156, 3.97, 2.882], [3.105, 0.939, 2.881], [0.637, 5.486, 2.881], [5.574, 3.052, 4.779], [3.105, 7.599, 4.779], [-2.48, 4.567, 4.779], [-0.011, 0.02, 4.779], [0.313, 6.083, 4.779], [2.781, 1.536, 4.779], [4.649, 4.754, 4.729], [7.118, 0.207, 4.729], [-3.404, 6.27, 4.729], [-0.935, 1.723, 4.729], [-0.612, 7.786, 4.729], [1.857, 3.238, 4.729], [5.746, 6.062, 5.622], [8.215, 1.515, 5.622], [-2.306, 7.578, 5.622], [0.162, 3.03, 5.622], [0.486, 9.093, 5.622], [2.955, 4.546, 5.622], [4.815, 7.778, 5.649], [7.283, 3.232, 5.65], [1.699, 0.199, 5.649], [-0.77, 4.747, 5.649], [4.491, 1.715, 5.649], [2.023, 6.262, 5.649], [6.978, 3.794, 7.518], [4.509, 8.341, 7.517], [-1.075, 5.309, 7.517], [1.394, 0.762, 7.517], [1.717, 6.825, 7.517], [4.186, 2.278, 7.517], [6.046, 5.511, 7.487], [8.515, 0.963, 7.487], [-2.007, 7.026, 7.487], [0.462, 2.479, 7.487], [0.785, 8.542, 7.487], [3.254, 3.995, 7.487], [-3.717, 6.846, 8.365], [-1.248, 2.299, 8.365], [-0.925, 8.362, 8.365], [1.544, 3.814, 8.365], [6.805, 0.783, 8.365], [4.336, 5.33, 8.365], [-4.641, 8.55, 8.419], [-2.173, 4.002, 8.419], [3.088, 0.97, 8.419], [0.619, 5.518, 8.419], [5.88, 2.486, 8.419], [3.412, 7.034, 8.419], [-2.462, 4.534, 10.362], [-4.93, 9.081, 10.362], [0.33, 6.05, 10.361], [2.799, 1.502, 10.362], [3.122, 7.566, 10.361], [5.591, 3.018, 10.362], [-3.391, 6.246, 10.268], [-0.922, 1.699, 10.268], [-0.599, 7.762, 10.268], [1.87, 3.215, 10.268], [7.131, 0.183, 10.268], [4.662, 4.73, 10.268], [-2.385, 7.723, 10.914], [0.083, 3.176, 10.914], [5.344, 0.144, 10.914], [2.875, 4.691, 10.914], [8.136, 1.66, 10.914], [5.667, 6.207, 10.914], [1.696, 0.205, 11.178], [-0.773, 4.753, 11.178], [4.488, 1.721, 11.178], [2.019, 6.268, 11.178], [7.28, 3.237, 11.178], [4.811, 7.784, 11.178]], "held_atoms": [0, 1, 2, 3, 4, 5, 6, 7, 8, 9, 10, 11, 12, 13, 14, 15, 16, 17, 18, 19, 20, 21, 22, 23, 24, 25, 26, 27, 28, 29, 30, 31, 32, 33, 34, 35, 36, 37, 38, 39, 40, 41, 42, 43, 44, 45, 46, 47], "kicked_atoms": [84], "direction_of_the_kick": [-0.197, -0.74, 0.643], "moves_of_over_0.2_Å_by_the_end_of_the_trial_at_14.65_eV": {"Ga 72": [-0.09, 0.06, 0.27], "Ga 84": [-0.7, -5.99, 4.96], "Ga 85": [0.02, -0.22, -0.01], "N 90": [-0.6, 0.81, 0.32], "N 91": [-0.01, -0.2, 0.08]}}, "run_times": ["r²SCAN relaxation in VASP (96 atoms): 1,349 s on 16 vCPUs (AMD EPYC).", "single point in VASP (r²SCAN), 8 runs (95 to 96 atoms): 146 to 2,284 s each on 16 vCPUs (AMD EPYC).", "single points of a free atom or molecule in VASP, in several spin states (r²SCAN) (1 atoms): 47 s on 16 vCPUs (AMD EPYC).", "a leg of a r²SCAN trajectory in VASP, 29 runs (96 atoms): 1,560 to 7,917 s each on 16 vCPUs (AMD EPYC, Intel Xeon).", "single points in VASP (r²SCAN, r²SCAN+rVV10, PBEsol, RPBE), 2 runs (95 to 96 atoms): 464 to 766 s each on 16 vCPUs (AMD EPYC).", "single points of a free atom or molecule in VASP, in several spin states (r²SCAN, r²SCAN+rVV10, PBEsol, RPBE) (1 atoms): 77 s on 16 vCPUs (AMD EPYC).", "r²SCAN single point in VASP, with Bader's charges by critic2 (96 atoms): 201 s on 16 vCPUs (AMD EPYC).", "single points in VASP (r²SCAN, HSE06), 2 runs (95 to 96 atoms): 1,038 to 1,959 s each on 16 vCPUs (AMD EPYC).", "single points of a free atom or molecule in VASP, in several spin states (r²SCAN, HSE06) (1 atoms): 73 s on 16 vCPUs (AMD EPYC)."]}